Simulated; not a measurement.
{"formula": "NiPd2Pt9", "space_group": "P4/mmm", "property": "electric field gradients and quadrupole couplings", "method": {"name": "r²SCAN", "program": "dft", "known_error": "In our tests on 74 crystals, none a known magnet or with a U, 83 quadrupole couplings lay typically 10% from the measured ones, but small ones can be far off, and in four salts with nearly degenerate d orbitals Fe's Mössbauer splittings were mostly 1.6 to 3 times too large."}, "notes": ["Spin–orbit coupling is left out, which can move the gradients at and beside Pt. In our tests it moved some heavy elements' by next to nothing, and Bi's in Bi₂Se₃ by over half.", "The gradients are those of the magnetic state, whose order, uneven filling of the orbitals or slight distortion can give a site a gradient or an asymmetry that the structure's symmetry forbids.", "The remaining notes are on the crystal's structure and ground state.", "r²SCAN can give a metal moments that are too large, or that the real one lacks, and can choose the wrong order."], "caution": "Some of these results are doubtful; see the notes after them.", "structure": {"cell": {"a": 3.901, "c": 11.739}, "sites": [["Ni", "1a", 0, 0, 0], ["Pd", "2g", 0, 0, 0.3302], ["Pt", "1c", 0.5, 0.5, 0], ["Pt", "2e", 0, 0.5, 0.5], ["Pt", "2h", 0.5, 0.5, 0.3298], ["Pt", "4i", 0, 0.5, 0.1595]], "relaxed_in": "r²SCAN", "starting_structure": "a calculated one from the Alexandria database"}, "values": {"sites": null}, "ground_state": {"method": "r²SCAN", "program": "dft", "energy_above_hull_meV_per_atom": 1, "magnetic_order": "ferromagnetic"}, "notes_on_the_results": {"notes": ["The gradients are for atoms at rest. Vzz is the tensor's principal value of largest size, in 10²¹ V/m², and η its asymmetry. A site's number counts its element's sites in the structure's order. None is given as a value, since a gradient at Pt didn't settle.", "At Pt1, Vzz = −2.62 along c and η = 0.", "At Pt2, Vzz = +2.38 at right angles to c and η = 0.11. A coarser mesh of k-points changes it by 7%.", "The gradient at Pt3 didn't settle, since its Vzz of about +0.26 changes by 0.07 on a coarser mesh of k-points.", "At Pt4, Vzz = −1.91 at right angles to c and η = 0.14.", "By Löwdin's projections, Pt1's d orbitals hold 8.93 electrons, and dxy + dx²−y² − (dxz + dyz)/2 − dz² is +0.11, with z along the axis of Vzz; Pt2's d orbitals hold 8.96 electrons, and dxy + dx²−y² − (dxz + dyz)/2 − dz² is +0.08, with z along the axis of Vzz; Pt4's d orbitals hold 8.95 electrons, and dxy + dx²−y² − (dxz + dyz)/2 − dz² is +0.08, with z along the axis of Vzz. These counts move charge from anions to cations, so they compare only between sites with like neighbours, and to about 0.03 electron. A positive imbalance makes Vzz more positive, but uneven p orbitals, which aren't counted, often outweigh it.", "Vzz at other sites: Ni +8.56, Pd −1.77.", "At another element's site that isn't called unsure, a coarser mesh of k-points may change the gradient by up to a quarter, or by 0.04 × 10²¹ V/m² where it is small."]}, "run_times": {"this_property": ["r²SCAN single point with electric field gradients, 2 runs (12 atoms, spin-polarised, 800 eV cutoff): 91 s (486 k-points) and 99 s (1,024 k-points) on 16 vCPUs (AMD EPYC).", "r²SCAN single point (12 atoms, 648 k-points, spin-polarised): 40 s on 16 vCPUs (AMD EPYC).", "Together these used 61 vCPU-minutes."]}}